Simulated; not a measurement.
{"formula": "Y3AuC2", "space_group": "P6_3/mmc", "property": "optical response and colour of a metal", "method": {"name": "r²SCAN", "program": "dft", "known_error": "In our tests on 21 metals, its reflectance near 633 nm missed the measured one by 4 percentage points in the median, but by 19 to 28 in copper, TiN and AuAl₂, and in an earlier test by 38 in VN."}, "notes": ["The spectrum is that of independent particles, without local fields or spin–orbit coupling. The free electrons' damping isn't calculated, but taken as 0.1 eV. The transitions between bands are smeared by 0.1 eV, and their lifetimes, which would smooth peaks and dips, are left out.", "A reflectance is a flat surface's at normal incidence, and the colour is that of its mirror reflection in daylight. They and ε are means over polarisations. The film is free-standing and has that mean ε, and the sunlight is AM1.5G. The sphere is far smaller than the wavelength, and a value for a range is a mean over photon energy."], "caution": "Some of these results are doubtful; see the notes after them.", "values": {"unscreened_plasma_energy_of_free_electrons_eV": null, "polarisation_of_plasmon_and_onset": "none, as they are those of the mean ε", "lowest_plasmon_eV": null, "interband_onset_eV": null, "reflectance_percent": {"450 nm": 58, "550 nm": 58, "633 nm": 59, "650 nm": 58}, "permittivity_at_633_nm": {"ε1": 5.6, "ε2": 33}, "interband_ε2": {"0.5 eV": 2.8, "0.75 eV": 4.8, "1 eV": 7.1, "1.25 eV": 11, "1.5 eV": 23, "2 eV": 32, "3 eV": 9.1, "5 eV": 4.8}, "colour_CIELAB": {"L*": 81, "a*": 0, "b*": 2, "C*": 2}, "sunlight_absorbed_by_an_opaque_piece_percent": 48, "daylight_through_a_10_nm_film_percent": 19, "width_of_hyperbolic_range_eV": 0.0, "absorption_of_a_small_sphere_in_water_um2_per_um3": {"400 to 700 nm": 18, "700 to 1350 nm": 2.0}, "mean_interband_ε2_from_800_to_2500_nm": 9.5}, "structure": {"cell": {"a": 3.654, "c": 20.132}, "sites": [["Y", "2a", 0, 0, 0], ["Y", "4f", "1/3", "2/3", 0.1361], ["Au", "2b", 0, 0, 0.25], ["C", "4f", "1/3", "2/3", 0.5785]], "relaxed_in": "r²SCAN", "starting_structure": "a calculated one from the Open Quantum Materials Database"}, "ground_state": {"method": "r²SCAN", "program": "dft", "energy_above_hull_meV_per_atom": 72, "magnetic_order": "none"}, "notes_on_the_results": {"notes": ["In this method it is a semimetal, whose few free carriers depend on how the Fermi level is smeared. Their plasma energy comes out about 0.8 eV (0.9 across c and 0.4 along c), which is too rough to count as a value, and the plasmon gets none either.", "Up to 8 eV, the mean ε₂ of the transitions between bands has local peaks of 32 at 1.8 eV, 6.2 at 4.4 eV and 6.5 at 5.8 eV. It is already over 1 at 0.3 eV, the lowest energy that is looked at, so no onset is given.", "Between 0.5 and 5 eV, a small sphere of it in water absorbs with its most prominent peak at 3.52 eV, where its cross-section for each volume is 64 μm² per μm³ and ε is −1.8 + 4.7i. The sphere's plasmon needs ε₁ near −3.5 and a small ε₂.", "From 6.74 eV to 7.45 eV, ε₁ is negative for one polarisation and positive for another, and that is the widest of several such stretches. But to count as hyperbolic it has to be larger in size than ε₂ in both, and no such range is 0.05 eV wide. Within that stretch it comes nearest at 7.21 eV, where ε is 0.55 + 5.1i across c and −0.59 + 5.4i along c.", "The remaining notes are on the crystal's structure and ground state.", "The ground state's bands, in r²SCAN, touch or overlap only slightly, and that functional can close a real gap."]}, "run_times": {"this_property": ["r²SCAN single point with independent-particle optics (12 atoms, 432 k-points, 159 bands, k·p interpolation between the k-points): 97 s on 4 vCPUs (AMD EPYC)."]}}